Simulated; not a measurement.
{"subject": "Diffusion of one W adatom on two layers of pseudomorphic Pt on Ir(111)", "series": ["Adatoms on two layers of pseudomorphic Pt on Ir(111), in which the adatom changes", "W adatoms on Ir(111), with a pseudomorphic cap beneath them, in which the cap changes"], "substrate": "The cell has Ir₄₈Pt₃₂ and one adatom, in 10.84 × 10.84 Å at 60°, and is 24.4 Å high. It was cut from the fcc crystal (a = 3.834 Å in r²SCAN+rVV10), with close-packed rows along x, and its lowest 32 atoms are held. The added element's arrangement is a chosen model, begun on the sites that continue the metal's own stacking, and wasn't compared with others, such as mixed, clustered or misfitted ones. The clean slab was relaxed in each semilocal method, also from one random shake, which found nothing lower by over 0.02 eV. No other reconstruction was tried, whatever the real face does.", "method": {"r²SCAN+rVV10": "Plane-wave PAW in the DFT code, with a cutoff of 570 eV (the middle of a smooth one), 3 × 3 k-points centred on Γ, Gaussian smearing of 0.15 eV extrapolated to zero, and a dipole correction. Spin is collinear, with a free moment. Each site and saddle is converged to 0.03 eV/Å on DFT's own forces, and each saddle's DFT curvature along its path is negative or nearly zero, unless a doubt says otherwise. Forces had an SCF tolerance of 1e-6 eV an atom, which is looser than the default. Each energy had the default, and the program's search for lower electronic states.", "PBEsol": "Converged in the same way at its own lattice constant (-0.1%), with a cutoff of 420 eV. Its points began at r²SCAN+rVV10's, and it had no search of its own for other sites or paths.", "RPBE": "Converged in the same way at its own lattice constant (+1.4%), with a cutoff of 420 eV. Its points began at r²SCAN+rVV10's, and it had no search of its own for other sites or paths.", "search": "The learned potential PET-MAD-S v1.6.0 and then PET-OMAD-S v1.0.0, corrected to this case's 34 r²SCAN+rVV10 points, proposed the structures. From 6 unlike places it found 3 sites and traced 4 paths between sites, and 6 exchanges with one surface atom, of which DFT followed the lowest if it came within about 0.6 eV of the hops. Every energy here is DFT's, but which sites a saddle joins, and the stability of each point in other directions, rest on that corrected potential.", "left_out": "The energies have no zero-point or thermal part, and no spin–orbit coupling. The cell is neutral, and the surface has no defects but those named."}, "known_errors": ["No measurement on a strained, capped, alloyed or partly covered metal was compared. Against 87 measured barriers on flat faces, mostly of metals, r²SCAN+rVV10's median error is 26% (0.08 eV), more often too high than too low, which misses our mark of 20%. Between cases that share an adatom or a substrate and differ by over 0.1 eV, it has the right order in 169 of 186 pairs, with a mean error of 47% of the mean difference. The measurements have errors too, and those of different laboratories sometimes differ severalfold. On the 67 that all three have, the median errors are 25% in r²SCAN+rVV10, 26% in PBEsol and 19% in RPBE.", "Against 26 measured adsorption energies of metal atoms, nearly all on metals, r²SCAN+rVV10's median error is 26% (0.53 eV; always guessing the measured median gives 15%), and it binds too strongly in 21. That misses our mark of 10%.", "A harder search from other starts, begun on another potential, was made for 24 random cases of this sort. It changed none of 31 barriers by over 0.03 eV, and 2 more had a value in only one of the searches. Rearranged structures are only met by chance, and it met one over 0.1 eV below the usual search's lowest in 1 of those cases. In one its lowest site was 1.6 eV (20%) higher.", "In 15 random cases on flat metals, two more layers with a finer k-mesh and more vacuum changed barriers by a mean of 0.01 eV (2% of their mean size) and at most 0.03 eV, and adsorption energies by a mean of 0.04 eV (1% or less of their mean size) and at most 0.14 eV. In 1 case the larger cell gave no barrier. In one more the two cells' lowest sites were unlike structures, 2.8 eV apart.", "In 11 random cases on flat metals, a wider cell changed barriers by a mean of 0.01 eV (3% of their mean size) and at most 0.07 eV, and adsorption energies by a mean of 0.04 eV (1% of their mean size) and at most 0.11 eV. In one more the two cells' lowest sites were unlike structures, 1.1 eV apart."], "meanings": "An adsorption energy is from the clean slab and the free atom, and is negative where the atom binds. A barrier for hopping is the highest saddle on the lowest route that was found from the adatom's lowest site to a copy of it, less that site's energy. A structure counts as rearranged, and not as a site, if an atom of the slab has left its place, or if the adatom lies over 2 Å below where it would touch the slab from above (by covalent radii). In an exchange the adatom takes a surface atom's place, and that atom becomes the adatom. Its barrier also counts from the lowest site.", "energies_eV": {"barrier for hopping, in the easiest direction": {"r²SCAN+rVV10": 0.169, "PBEsol": 0.2, "RPBE": 0.172}, "barrier for exchange with a surface atom": {"r²SCAN+rVV10": 0.724, "PBEsol": 1.038, "RPBE": 0.617}, "adsorption energy": {"r²SCAN+rVV10": -5.32, "PBEsol": -6.151, "RPBE": -4.893}, "energy after an exchange, from the adatom's lowest site": {"r²SCAN+rVV10": -2.307}}, "agreement_between_methods": ["The barrier for hopping spans 0.031 eV among these 3 methods, or 17% of their mean size.", "The adsorption energy spans 1.258 eV among these 3 methods, or 23% of their mean size.", "Of the easiest hop and exchange, the easiest hop is lower in r²SCAN+rVV10, PBEsol and RPBE.", "They agree on the sign of each energy that more than one of them gives."], "rates_per_second": {"about": "At 25, 100, 250 and 400 °C, for crossing one copy of that saddle from the site that its barrier counts from, by transition-state theory with no tunnelling or recrossing. Every method takes r²SCAN+rVV10's prefactors, which treat the adatom alone, on a held slab, as a quantum harmonic oscillator. The prefactors haven't been checked against measurements, and an error of 0.1 eV in a barrier changes a rate 49-fold at 25 °C and 5.6-fold at 400 °C.", "hopping, in the easiest direction": {"prefactor": "4.4e12, 4.4e12, 4.3e12, 4.3e12 (from vibrations of 4.1, 4.1 and 5.9 THz at the site, and 4.3 and 5.4 THz across the saddle)", "note": "The barrier is under 3 kT from 400 °C in r²SCAN+rVV10 and RPBE. The motion is then no longer by separate hops, and the rate is only a scale.", "r²SCAN+rVV10": "6.1e9, 2.3e10, 1.0e11, 2.3e11", "PBEsol": "1.8e9, 8.7e9, 5.1e10, 1.4e11", "RPBE": "5.4e9, 2.1e10, 9.6e10, 2.2e11", "fastest_over_slowest": "3.3, 2.6, 2, 1.7"}, "exchange with a surface atom": {"prefactor": "4.4e12, 4.4e12, 4.3e12, 4.3e12 (assumed to be that for hopping in the easiest direction, so these rates may be tenfold off or more)", "r²SCAN+rVV10": "2.5e0, 7.3e2, 4.6e5, 1.6e7", "PBEsol": "1.3e-5, 4.2e-2, 4.3e2, 7.3e4", "RPBE": "1.6e2, 2.0e4, 4.9e6, 1.0e8", "fastest_over_slowest": "1.3e7, 4.9e5, 1.1e4, 1.4e3"}}, "routes_in_r²SCAN+rVV10": {"barrier for hopping, in the easiest direction": "Routes of this height span the whole plane. On the corrected potential one of them has 4 moves, of 0.8, 0.8, 0.8 and 0.8 Å, and advances by (-1.4, -2.4) Å.", "barrier for exchange with a surface atom": "On the corrected potential the Pt atom that is pushed out ends 2.4 Å from where the adatom was."}, "sites_and_saddles_in_r²SCAN+rVV10": {"lowest site": {"place": "an fcc hollow (above no atom of the second layer)", "nearest_neighbours_A": "3 Pt at 2.32", "height_over_the_clean_slab's_outermost_atom_A": 1.7, "most_displaced_atom_of_the_slab": "Pt, by 0.25 Å", "adatom's_Bader_charge_e": 1.08, "adatom's_Hirshfeld_moment_muB": 0.0, "change_in_the_work_function_eV": -1.13, "atoms_around_the_adatom_A": "W 0.00 0.00 0.00; Pt 1.51 -0.87 -1.53; Pt 0.00 1.75 -1.53; Pt -1.51 -0.87 -1.53; Pt 0.00 -3.15 -1.69; Pt 2.73 1.58 -1.69; Pt -2.73 1.58 -1.69"}, "saddle of the hop": {"energy_over_the_lowest_site_eV": 0.169, "place": "0.3 Å from a bridge", "nearest_neighbours_A": "2 Pt at 2.32, 1 Pt at 2.45", "height_over_the_clean_slab's_outermost_atom_A": 1.68, "most_displaced_atom_of_the_slab": "Pt, by 0.36 Å", "adatom's_Bader_charge_e": 1.07, "adatom's_Hirshfeld_moment_muB": 0.65, "cell's_moment_muB": 0.76, "change_in_the_work_function_eV": -0.87, "adatom's_rough_share_of_the_motion_along_the_path": 0.6, "atoms_around_the_adatom_A": "W 0.00 0.00 0.00; Pt 0.54 1.51 -1.68; Pt -1.04 -1.22 -1.68; Pt 1.79 -1.03 -1.31; Pt -2.18 1.26 -1.40; Pt 0.46 -3.45 -1.66; Pt 3.22 1.33 -1.66; Pt -0.94 0.54 -3.99; Pt -3.67 -1.06 -1.67; Pt -0.92 3.71 -1.67"}, "saddle of the exchange": {"energy_over_the_lowest_site_eV": 0.724, "nearest_neighbours_A": "1 Pt at 2.29, 2 Pt at 2.34", "height_over_the_clean_slab's_outermost_atom_A": 1.5, "most_displaced_atom_of_the_slab": "Pt, by 1.90 Å, with its neighbours 1 W at 2.29 Å", "adatom's_Bader_charge_e": 1.2, "adatom's_Hirshfeld_moment_muB": 0.98, "cell's_moment_muB": 1.06, "change_in_the_work_function_eV": -0.52, "adatom's_rough_share_of_the_motion_along_the_path": 0.38, "atoms_around_the_adatom_A": "W 0.00 0.00 0.00; Pt -2.00 -1.12 0.10; Pt 0.17 1.82 -1.47; Pt 1.66 -0.76 -1.47; Pt -2.51 1.69 -1.43; Pt 0.21 -3.03 -1.45; Pt 2.93 1.69 -1.51; Pt -1.11 0.91 -3.79; Pt 0.24 -1.42 -3.79"}, "end of the exchange": {"energy_over_the_lowest_site_eV": -2.307, "nearest_neighbours_A": "1 Pt at 2.38, 2 Pt at 2.61, 2 Pt at 2.68, 2 Pt at 2.70, 1 Pt at 2.74, 2 Pt at 2.81", "height_over_the_clean_slab's_outermost_atom_A": -0.08, "most_displaced_atom_of_the_slab": "Pt, by 2.31 Å, with its neighbours 1 W at 2.38 Å", "place": "in the place of the atom that it pushed out", "adatom's_Bader_charge_e": 1.53, "adatom's_Hirshfeld_moment_muB": 0.0, "change_in_the_work_function_eV": -0.54, "atoms_around_the_adatom_A": "W 0.00 0.00 0.00; Pt -1.07 0.61 2.03; Pt 2.60 0.04 0.12; Pt 1.27 -2.27 0.12; Pt 1.27 2.36 0.11; Pt -1.40 -2.28 0.11; Pt -0.02 1.55 -2.21; Pt -1.35 -0.76 -2.21; Pt 1.35 -0.78 -2.26; Pt -1.42 2.42 0.12; Pt -2.81 0.02 0.12; Pt 2.70 1.58 -2.26; Pt -0.02 -3.13 -2.26; Pt -2.75 1.59 -2.26"}, "other site 1": {"energy_over_the_lowest_site_eV": 0.141, "place": "a bridge", "nearest_neighbours_A": "2 Pt at 2.33, 1 Pt at 2.57, 1 Pt at 2.61", "height_over_the_clean_slab's_outermost_atom_A": 1.67, "most_displaced_atom_of_the_slab": "Pt, by 0.40 Å", "adatom's_Bader_charge_e": 1.09, "adatom's_Hirshfeld_moment_muB": 0.72, "cell's_moment_muB": 0.85, "change_in_the_work_function_eV": -0.81, "atoms_around_the_adatom_A": "W 0.00 0.00 0.00; Pt -0.83 1.35 -1.71; Pt 0.75 -1.40 -1.71; Pt 1.92 1.11 -1.30; Pt -1.97 -1.14 -1.28; Pt 0.66 3.57 -1.66; Pt 3.42 -1.21 -1.66; Pt -0.71 -3.61 -1.65; Pt -3.48 1.19 -1.65; Pt 0.68 0.39 -3.98"}}, "clean_surface": {"work_function_eV": {"r²SCAN+rVV10": 5.84, "PBEsol": 5.82, "RPBE": 5.56}, "top_layer's_d_band_centre_from_the_Fermi_level_eV": {"r²SCAN+rVV10": {"Pt": -2.44}}}, "free_atom": {"moment_muB": {"r²SCAN+rVV10": 6.0, "PBEsol": 6.0, "RPBE": 6.0}, "note": "Each is that method's lowest state, while the real atom has 4 unpaired electrons (by ASE's table)."}, "run_times": ["r²SCAN+rVV10 relaxation of a bulk metal in the DFT code (1 atoms): 12 s on 8 vCPUs (AMD EPYC).", "r²SCAN+rVV10 relaxation of a clean slab (80 atoms): 810 s on 16 vCPUs (AMD EPYC).", "search for sites and paths on the learned potential PET-MAD-S v1.6.0 (81 atoms): 493 s on 8 vCPUs (AMD EPYC).", "r²SCAN+rVV10 single points that steer the search in the DFT code, 7 runs (81 atoms): 275 to 900 s each on 16 vCPUs (AMD EPYC, AMD EPYC 9755, Intel Xeon 6975P-C).", "search for sites and paths on the learned potential PET-OMAD-S v1.0.0, corrected to the DFT points so far, 5 runs (81 atoms): 235 to 290 s each on 8 vCPUs (AMD EPYC).", "r²SCAN+rVV10 points that settle a minimum, and its search for lower states, in the DFT code, 4 runs (81 atoms): 1,184 to 2,237 s each on 16 vCPUs (AMD EPYC, Intel Xeon).", "convergence of a site or saddle in the DFT code, with no result as it ran out of memory, 2 runs: 780 to 844 s each on 16 vCPUs (AMD EPYC, Intel Xeon).", "r²SCAN+rVV10 points that settle a saddle, and its search for lower states, in the DFT code, 2 runs (81 atoms): 560 to 859 s each on 32 vCPUs (AMD EPYC, Intel Xeon).", "r²SCAN+rVV10 points that settle a saddle, and its search for lower states, in the DFT code, 2 runs (81 atoms): 1,359 to 1,658 s each on 16 vCPUs (Intel Xeon).", "r²SCAN+rVV10 single point of a clean slab, with the search for lower states, in the DFT code (80 atoms): 1,165 s on 16 vCPUs (AMD EPYC).", "r²SCAN+rVV10 states of a free atom in the DFT code (1 atoms): 43 s on 8 vCPUs (AMD EPYC).", "r²SCAN+rVV10 single points for the adatom's vibrations in the DFT code, 2 runs (81 atoms): 1,199 to 2,925 s each on 16 vCPUs (Intel Xeon).", "PBEsol relaxation of a bulk metal in the DFT code (1 atoms): 8 s on 8 vCPUs (AMD EPYC).", "PBEsol relaxation of a clean slab, 2 runs (80 atoms): 22 to 259 s each on 16 vCPUs (AMD EPYC).", "PBEsol single point of a clean slab, with the search for lower states, in the DFT code (80 atoms): 334 s on 16 vCPUs (AMD EPYC).", "PBEsol states of a free atom in the DFT code (1 atoms): 13 s on 8 vCPUs (AMD EPYC).", "PBEsol points that settle a minimum, and its search for lower states, in the DFT code, 2 runs (81 atoms): 374 to 602 s each on 16 vCPUs (AMD EPYC, Intel Xeon).", "PBEsol points that settle a saddle, and its search for lower states, in the DFT code, 3 runs (81 atoms): 460 to 2,545 s each on 16 vCPUs (AMD EPYC, Intel Xeon).", "RPBE relaxation of a bulk metal in the DFT code (1 atoms): 9 s on 8 vCPUs (AMD EPYC).", "RPBE relaxation of a clean slab, 2 runs (80 atoms): 24 to 276 s each on 16 vCPUs (AMD EPYC).", "RPBE single point of a clean slab, with the search for lower states, in the DFT code (80 atoms): 299 s on 16 vCPUs (AMD EPYC).", "RPBE states of a free atom in the DFT code (1 atoms): 13 s on 8 vCPUs (AMD EPYC).", "RPBE points that settle a minimum, and its search for lower states, in the DFT code, 2 runs (81 atoms): 953 to 1,534 s each on 16 vCPUs (Intel Xeon).", "RPBE points that settle a saddle, and its search for lower states, in the DFT code, 3 runs (81 atoms): 667 to 1,480 s each on 16 vCPUs (Intel Xeon)."]}